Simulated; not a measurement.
{"formula": "GdMnO3", "space_group": "Pnma", "property": "relaxed structure and ground state", "method": {"name": "PBEsol", "program": "dft", "in_general": "The crystal is relaxed with density functional theory in a plane-wave PAW code, using PBEsol, a GGA functional, with spin. DFT starts from a learned potential's guess (PET-MAD or PET-OMat) where that lies near the starting structure, and from the starting structure too where the guess goes far. A few collinear magnetic orders are tried wherever a moment survives, and the relaxation keeps the starting symmetry unless such an order lowers it. All this is at 0 K, for perfectly ordered crystals, without zero-point energy, spin–orbit coupling, a Hubbard U or long-range dispersion forces.", "caveats": ["The ground state's runs didn't search the filling of the open d or f shell, so a state of lower energy, perhaps with a gap, may have been missed."]}, "values": {"volume_Å3_per_atom": 11.16, "density_g_per_cm3": 7.75, "formation_energy_eV_per_atom": -2.66, "band_gap_eV": 0.0, "magnetic_order": "ferrimagnetic", "net_spin_moment_μB_per_formula_unit": 3.0, "largest_atomic_spin_moment_μB": 6.75}, "structure": {"cell": {"a": 5.619, "b": 7.533, "c": 5.271}, "sites": [["Gd", "4c", 0.071, 0.25, 0.4822], ["Mn", "4a", 0, 0, 0], ["O", "4c", 0.4716, 0.25, 0.5989], ["O", "8d", 0.1942, 0.5507, 0.7004]], "relaxed_in": "PBEsol", "starting_structure": "a measured one from the Crystallography Open Database", "before_relaxation": {"space_group": "Pnma", "cell": {"a": 5.866, "b": 7.431, "c": 5.318}, "sites": [["Gd", "4c", 0.0807, 0.25, 0.4834], ["Mn", "4a", 0, 0, 0], ["O", "4c", 0.471, 0.25, 0.603], ["O", "8d", 0.1754, 0.5508, 0.7057]]}}, "measured": ["Measured at an unlisted temperature: a = 5.866 Å, b = 7.431 Å and c = 5.318 Å (Mori et al., Materials Letters 54, 238, 2002; COD 1531806). The relaxed volume is 3.8% smaller. In the measured cell, the relaxed fractional coordinates put every atom within 0.12 Å of its measured place."], "notes_on_the_results": {"notes": ["Relaxed GdMnO₃: space group Pnma, 20 atoms in the primitive cell, 11.16 Å³ per atom, 7.75 g/cm³", "Neighbours: Gd has 8 O at 2.28 to 2.63 Å [1 more O at 3.11 Å]. Mn has 6 O (4 at 1.96 and 2 at 2.05 Å) [MnO₆ octahedron]. O1 has 2 Mn at 1.96 Å (148° apart) and 2 Gd at 2.28 and 2.33 Å. O2 has 2 Mn at 1.96 and 2.05 Å (148° apart) and 3 Gd (1 at 2.32, 1 at 2.49 and 1 at 2.63 Å). The shortest Gd–Mn distance is 3.06 Å, Gd–Gd 3.73 Å and Mn–Mn 3.77 Å.", "Formation energy: −2.660 eV per atom, from hcp Gd (space group P6_3/mmc, antiferromagnetic in PBEsol, unlike the real metal), α-Mn (space group I-43m, taken as ferrimagnetic, unlike the real metal) and O₂ molecules.", "Magnetism: ferrimagnetic, with a net moment of 3.00 μB per formula unit (μ₀M = 0.627 T). Spins are opposed in all of the Gd–Mn pairs at 3.06 Å and in all at 3.19 Å. The pairs of Mn spins that O bridges at over 140° are Mn–O–Mn at 3.77 Å (148°) and 3.85 Å (148°). The moments within atomic spheres, whose radii are about 0.4 of each atom's shortest bond and so grow with it, are Gd 6.75, Mn −3.18, O1 −0.07, O2 −0.07 μB.", "This is the lowest state found from 42 collinear starts. On the structure relaxed from parallel spins, rougher runs with fewer k-points give the states these energies in meV per Gd or Mn atom, by the share of pairs that are opposed: this order (none of Mn–Mn at 3.77 Å, none at 3.84 Å, none of Gd–Gd at 3.73 Å, none at 3.85 Å and all of Gd–Mn at 3.07 Å), −30; none of Mn–Mn at 3.77 Å, none at 3.84 Å, half of Gd–Gd at 3.73 Å, half at 3.85 Å and 3/4 of Gd–Mn at 3.07 Å, −22; none of Mn–Mn at 3.77 Å, none at 3.84 Å, all of Gd–Gd at 3.73 Å, all at 3.85 Å and half of Gd–Mn at 3.07 Å, −15.3; parallel, 0; all of Mn–Mn at 3.77 Å, all at 3.84 Å, all of Gd–Gd at 3.73 Å, all at 3.85 Å and half of Gd–Mn at 3.07 Å, +48. With each relaxed and with the full k-points, this state lies 30 meV per Gd or Mn atom below parallel spins. The list leaves out further states, from −15.0 up.", "Band gap (PBEsol): none, as the valence and conduction bands overlap, by at least 0.18 eV. The density of states at the Fermi level, averaged over about 0.1 eV, is 0.14 per eV per atom. Its spin polarisation is 79%, in favour of the minority spin. It is on the verge of being a half-metal, and isn't counted as one: the majority spin has a gap of 2.71 eV, with the Fermi level within 0.05 eV of its upper edge."]}, "run_times": {"this_calculation": ["PBEsol single point, 27 runs (20 atoms, spin-polarised): from 27 s (54 k-points) to 65 s (90 k-points, light settings) on 4 vCPUs (Intel Xeon), summing to 20 min.", "PBEsol single point, 20 runs (spin-polarised): from 6 s to 40 s (both of those: 20 atoms, 90 k-points, light settings) on 16 vCPUs, summing to 5.4 min.", "PBEsol relaxation, 4 runs (20 atoms, spin-polarised): from 23 s (72 k-points, 6 steps) to 48 s (420 k-points, 6 steps) on 16 vCPUs (AMD EPYC), summing to 2.3 min.", "PBEsol single point with band energies, 4 runs (20 atoms, 420 k-points, spin-polarised): from 17 s (bands at 4 k-points) to 34 s (bands at 99 k-points) on 16 vCPUs (AMD EPYC), summing to 1.7 min.", "Together these used 3.9 vCPU-hours."]}}